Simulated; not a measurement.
{"formula": "Ca2Pd2Ga", "space_group": "C2/c", "property": "vacancy", "of": {"defect": "Pd vacancy", "charge": 0}, "method": {"name": "r²SCAN supercell, relaxed in a fixed cell", "program": "dft", "known_error": "In 25 pure metals the vacancy's energy was 0.3 eV from the measured one on average and up to 1.1 eV off; no alloy or metallic compound was checked, and of magnetic compounds only two oxides, whose O vacancies were 0.3 and 0.9 eV too high."}, "notes": ["It is in a supercell of 60 atoms that repeats every 9.9 Å.", "In the compound the chemical potential of Pd is at most its element's, and wherever it is lower, the vacancy costs less by as much."], "values": {"formation_energy_with_its_atom_put_in_its_element_eV": 2.01, "the_same_with_no_atom_moved_eV": 2.05, "element_as": "fcc Pd (space group Fm-3m, ferromagnetic in r²SCAN, unlike the real metal; the moments lower that metal by about 10 meV per Pd atom)", "change_of_net_moment_muB": 0.0}, "structure": {"cell": {"a": 9.877, "b": 5.682, "c": 7.802, "beta": 103.09}, "sites": [["Ca", "8f", 0.1499, 0.1359, 0.1497], ["Pd", "8f", 0.1278, 0.3679, 0.5026], ["Ga", "4e", 0, 0.6337, 0.25]], "relaxed_in": "r²SCAN", "starting_structure": "a calculated one from the Materials Project"}, "ground_state": {"method": "r²SCAN", "program": "dft", "energy_above_hull_meV_per_atom": 0, "magnetic_order": "none"}, "notes_on_the_results": {"notes": ["Relaxing moves the nearest atoms: 2 Ga by 0.01 Å outwards; 2 Pd by 0.03 Å outwards on average; 2 Ca by 0.02 Å inwards.", "A learned potential (PET-OMat) gave DFT its first guess, and found no other low minimum by pushing the atoms around this vacancy."]}, "run_times": {"this_property": ["The learned potential PET-OMat, relaxations of a supercell with a vacancy (59 atoms, 1 defect position): 37 s on 16 vCPUs (AMD EPYC).", "r²SCAN relaxation in a fixed cell, 2 runs (12 k-points, 4 steps): 62 s (59 atoms) and 64 s (60 atoms) on 16 vCPUs (AMD EPYC).", "r²SCAN single point, 5 runs: from 44 s (59 atoms, 12 k-points) to 5.1 min (59 atoms, 120 k-points) on 16 vCPUs (AMD EPYC), summing to 9.9 min.", "r²SCAN single point (10 atoms, 72 k-points): 10 s on 4 vCPUs (AMD EPYC).", "Together these used 3.4 vCPU-hours.", "Its runs, timed or not, include those on the perfect crystal, but not any shared ones behind its element's energy."]}}